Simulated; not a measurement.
{"formula": "PdCrSbO6", "space_group": "P4_2nm", "property": "effective masses", "method": {"name": "r²SCAN+U without spin–orbit coupling or phonons, as the bare bands' conductivity masses, averaged over each edge's carriers at 300 K", "program": "The DFT code and BoltzTraP2 26.3.1"}, "notes": ["A carrier's mass is the harmonic mean over directions.", "The distance to the next band is the least at one k-point, among the states within 0.1 eV of the edge.", "The moments are held in their order, which a real crystal may have lost at 300 K. Another order, even of nearly the same energy, can halve or double a heavy mass.", "Values are capped at 50 mₑ. A heavier mass is only rough, and the interpolation's noise can make it far too light.", "These masses can depend strongly on the U, and with the same U two codes differed by a quarter in one of our tests. Real carriers in such a crystal may hop as small polarons, which are left out.", "The remaining notes are on the crystal's structure and ground state.", "In our tests on oxides, the gap in r²SCAN with a U missed measured ones by 0.5 eV on average, and was about as often too wide as too narrow.", "r²SCAN+U can choose the wrong magnetic order, or give one to a crystal that really has none."], "caution": "Some of these results are doubtful; see the notes after them.", "values": {"electron_mass_mₑ": 1.1, "electron_masses_by_direction_mₑ": {"in the ab plane": 0.81, "along c": 4.6}, "electron_density_of_states_mass_mₑ": 2.1, "effective_density_of_conduction_states_at_300_K_per_cm3": 7.6e+19, "distance_to_the_next_conduction_band_of_its_spin_eV": 0.0, "hole_mass_mₑ": 12, "hole_masses_by_direction_mₑ": {"in the ab plane": 8.6, "along c": "over 50"}, "hole_density_of_states_mass_mₑ": 14, "effective_density_of_valence_states_at_300_K_per_cm3": 1.4e+21, "distance_to_the_next_valence_band_of_its_spin_eV": 0.0}, "structure": {"cell": {"a": 4.572, "c": 9.241}, "sites": [["Pd", "2a", 0, 0, 0], ["Cr", "2a", 0, 0, 0.333], ["Sb", "2a", 0, 0, 0.6658], ["O", "4c", 0.1925, 0.1925, 0.1689], ["O", "4c", 0.1924, 0.1924, 0.4993], ["O", "4c", 0.1946, 0.1946, 0.8315]], "relaxed_in": "r²SCAN+U (U = 1 eV on Cr)", "starting_structure": "a calculated one from the Alexandria database"}, "ground_state": {"method": "r²SCAN+U", "program": "dft", "energy_above_hull_meV_per_atom": 7, "magnetic_order": "antiferromagnetic"}, "notes_on_the_results": {"notes": ["Holes: 8.57 mₑ in the ab plane and 150 along c, with a harmonic mean of 12.5. Their density-of-states mass, with all bands and valleys, is 14.3 mₑ. At the edge's own wavevector, the next band of its spin lies 0.04 eV lower. Among the states within 0.1 eV of the edge, that vertical distance falls to zero.", "The gap of these bands, 0.80 eV, is well under HSE06's, 2.13, but HSE06 can overstate the gaps of such compounds, so either may be the nearer.", "The magnetic cell is twice as large as the crystal's primitive cell. That folds the bands, so the next band can be the same one, brought from another wavevector."], "on_the_method": {"known_error": "We have no test on magnets or on bands as narrow as its holes', whose masses depend strongly on the functional and the U, and whose real carriers often hop as small polarons."}}, "run_times": {"this_property": ["r²SCAN+U single point with band energies, 7 runs (36 atoms, 100 k-points, spin-polarised): from 20 s (bands at 1 k-point) to 4.8 min (bands at 243 k-points) on 16 vCPUs (AMD EPYC), summing to 17 min.", "BoltzTraP2, band interpolation and Boltzmann transport (36 atoms, 16 bands, 346 irreducible k-points): 14 s on 4 vCPUs (AMD EPYC).", "Together these used 4.7 vCPU-hours."]}}